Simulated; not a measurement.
{"formula": "CaPd6Ag5", "space_group": "Immm", "property": "optical response and colour of a metal", "method": {"name": "r²SCAN", "program": "dft", "known_error": "In our tests on 21 metals, its reflectance near 633 nm missed the measured one by 4 percentage points in the median, but by 19 to 28 in copper, TiN and AuAl₂, and in an earlier test by 38 in VN."}, "notes": ["The spectrum is that of independent particles, without local fields or spin–orbit coupling. The free electrons' damping isn't calculated, but taken as 0.1 eV. The transitions between bands are smeared by 0.1 eV, and their lifetimes, which would smooth peaks and dips, are left out.", "A reflectance is a flat surface's at normal incidence, and the colour is that of its mirror reflection in daylight. They and ε are means over polarisations. The film is free-standing and has that mean ε, and the sunlight is AM1.5G. The sphere is far smaller than the wavelength, and a value for a range is a mean over photon energy.", "r²SCAN puts the filled d bands of Ag too high, so any transitions from them begin too low, in a true metal by some tenths of an eV.", "The lowest plasmon is taken as the first energy at which ε₁ rises through zero with an ε₂ under 2, or under 5 if that zero is sharp."], "values": {"unscreened_plasma_energy_of_free_electrons_eV": 4.86, "least_unscreened_plasma_energy_over_polarisations_eV": 4.67, "polarisation_of_plasmon_and_onset": "none, as they are those of the mean ε", "lowest_plasmon_eV": null, "interband_onset_eV": null, "reflectance_percent": {"450 nm": 50, "550 nm": 52, "633 nm": 53, "650 nm": 53}, "permittivity_at_633_nm": {"ε1": -2.5, "ε2": 15}, "interband_ε2": {"0.5 eV": 61, "0.75 eV": 17, "1 eV": 15, "1.25 eV": 16, "1.5 eV": 15, "2 eV": 15, "3 eV": 11, "5 eV": 4.8}, "plasmonic_quality_−ε1/ε2_at_633_nm": 0.16, "colour_CIELAB": {"L*": 77, "a*": 0, "b*": 2, "C*": 2}, "sunlight_absorbed_by_an_opaque_piece_percent": 39, "daylight_through_a_10_nm_film_percent": 30, "width_of_hyperbolic_range_eV": 0.0, "absorption_of_a_small_sphere_in_water_um2_per_um3": {"400 to 700 nm": 21, "700 to 1350 nm": 7.7}, "mean_interband_ε2_from_800_to_2500_nm": 19}, "structure": {"cell": {"a": 4.132, "b": 7.812, "c": 12.335}, "sites": [["Ca", "2a", 0, 0, 0], ["Pd", "4h", 0, 0.244, 0.5], ["Pd", "8l", 0, 0.252, 0.1683], ["Ag", "2d", 0.5, 0, 0.5], ["Ag", "4i", 0, 0, 0.3329], ["Ag", "4j", 0.5, 0, 0.1711]], "relaxed_in": "r²SCAN", "starting_structure": "a calculated one from the Alexandria database"}, "ground_state": {"method": "r²SCAN", "program": "dft", "energy_above_hull_meV_per_atom": 42, "magnetic_order": "none"}, "notes_on_the_results": {"notes": ["The free electrons' plasma energy is 4.86 eV (5.0 along a, 4.7 along b and 4.9 along c). The mean ε₁ first rises through zero at 7.31 eV, but with an ε₂ of 2.3 that is too damped to count as a plasmon. With such a loss a zero counts only if its width is under a fifth of its energy, and this one's width is 3.49 eV. The mean ε has no plasmon up to 24 eV.", "The mean ε₂ of the transitions between bands is already over 1 at 0.3 eV, the lowest energy that is looked at, so no onset is given.", "The absorption of a small sphere of it in water has no strong, clear peak between 0.5 and 5 eV, but rises to 90 μm² per μm³ by 5 eV. The sphere's plasmon needs ε₁ near −3.5 and a small ε₂.", "From 7.24 eV to 7.77 eV, ε₁ is negative for one polarisation and positive for another. But to count as hyperbolic it has to be larger in size than ε₂ in both, and no such range is 0.05 eV wide. Within that stretch it comes nearest at 7.52 eV, where ε is 0.35 + 2.1i along a, −0.16 + 2.5i along b and 0.23 + 2.4i along c."]}, "run_times": {"this_property": ["r²SCAN single point with independent-particle optics (12 atoms, 288 k-points, 72-point k-mesh for the optics, 203 bands, k·p interpolation between the k-points): 5.5 min on 4 vCPUs (Intel Xeon)."]}}